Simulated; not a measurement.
{"formula": "V2OF7", "space_group": "Cm", "property": "band gap", "method": {"name": "HSE06, without phonons or spin–orbit coupling", "program": "dft", "known_error": "In our tests on seven magnetic oxides of Ti or V, HSE06's gap was 0.9 to 2.2 eV wider than the measured one."}, "notes": ["The least direct gap is taken within one spin.", "HSE06's band edges were sought on its k-mesh, at points where the ground state's bands lie at or near their edges, and where its own levels pointed to a narrower gap. So a place that symmetry doesn't fix is usually taken from those bands, and is only rough.", "Excitations within a partly filled d shell can absorb light far below this gap.", "Coordinates of k are in the reciprocal axes of the conventional cell.", "The remaining notes are on the crystal's structure and ground state.", "r²SCAN+U+rVV10 can choose the wrong magnetic order, or give one to a crystal that really has none.", "A U can give moments to a compound with one d electron that really has none, as it does the metal SrVO₃, and VO₂, whose ions really pair."], "caution": "The crystal's structure or ground state is in some doubt; see the notes after the results.", "values": {"band_gap_eV": 3.48, "gap_type": "indirect", "valence_top_at": "near k = (0, 0.38, 0.5)", "conduction_bottom_at": "near k = (0, 0.6, 0)", "least_direct_gap_eV": 3.58, "least_direct_gap_at": "zone-boundary point k = (0.5, 0.5, −0.5)", "sizes_of_the_largest_moments_within_atomic_spheres_μB": {"V": 0.73}}, "structure": {"cell": {"a": 9.655, "b": 5.97, "c": 7.043, "beta": 135.95}, "sites": [["V", "2a", 0, 0, 0], ["V", "2a", 0.4899, 0, 0.4604], ["O", "2a", 0.1154, 0, 0.3063], ["F", "2a", 0.2363, 0, 0.076], ["F", "2a", 0.6308, 0, 0.391], ["F", "2a", 0.7359, 0, 0.8452], ["F", "4b", 0.4425, 0.269, 0.4855], ["F", "4b", 0.4557, 0.2282, 0.8817]], "relaxed_in": "r²SCAN+U+rVV10 (U = 1 eV on V)", "starting_structure": "a calculated one from the Alexandria database"}, "ground_state": {"method": "r²SCAN+U+rVV10", "program": "dft", "energy_above_hull_meV_per_atom": 74, "band_gap_eV": 1.63, "magnetic_order": "ferromagnetic", "kind_of_order_is_decided_in_this_method": false}, "notes_on_the_results": {"notes": ["Both edges belong to the majority spin.", "The remaining notes are on the crystal's structure and ground state.", "The crystal's relaxation moved far from the starting structure.", "Another structure of this formula, one from the Materials Project in space group Pc, lies 47 meV per atom below the crystal.", "The magnetic order is undecided, since the lowest states are too close to rank with confidence.", "The gap depends on the order: in r²SCAN+U+rVV10 and on the same k-points, another state, with opposed spins and no net moment, has a gap that is 0.11 eV wider."]}, "run_times": {"this_property": ["HSE06 single point with band energies (10 atoms, 45 k-points, bands at 8 k-points, spin-polarised): 20 s on 16 vCPUs (AMD EPYC)."]}}